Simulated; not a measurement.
{"formula": "LaFeC", "space_group": "Fmmm", "property": "phonon-limited electrical resistivity", "method": {"name": "An attempt at harmonic phonons and their coupling to the electrons by linear response in r²SCAN, without spin–orbit coupling, and then at the Boltzmann equation, whose result our own script scales to the converged plasma energy", "program": "dft", "known_error": "In our tests it gave 0.35 to 1.6 times the measured resistivities of 37 compounds, and typically 0.85 times."}, "notes": ["The second relaxation and the linear response have no dispersion forces.", "The remaining notes are on the crystal's structure and ground state.", "r²SCAN puts the magnetic metals Cr, Fe and Co too low in energy beside many of their compounds, so one that has been made can seem unstable, most of all where that element is among its competing phases.", "r²SCAN+rVV10 can give a metal moments that are too large, or that the real one lacks, and can choose the wrong order."], "caution": "The crystal's structure or ground state is in some doubt; see the notes after the results.", "values": {"resistivity_300K_microohm_cm": null}, "structure": {"cell": {"a": 4.74, "b": 4.857, "c": 17.499}, "sites": [["La", "8i", 0, 0, 0.1072], ["Fe", "8f", 0.25, 0.25, 0.25], ["C", "8i", 0, 0, 0.3096]], "relaxed_in": "r²SCAN+rVV10", "starting_structure": "a guess, made by putting other elements into another crystal's structure, and relaxing or resizing it with learned potentials"}, "ground_state": {"method": "r²SCAN+rVV10", "program": "dft", "energy_above_hull_meV_per_atom": 104, "magnetic_order": "antiferromagnetic"}, "notes_on_the_results": {"notes": ["No value is given. The ground state has moments, which a run in PBEsol didn't keep, and this calculation is of the crystal without them.", "Its Fermi surface has features that are too fine for the mesh. There were 3 runs, in which the phonons' mesh, the k-points and the Fermi surface's mesh stood for supercells of the following widths. At 15, 30 and 89 Å, the Fermi surface wasn't well resolved, and λ was 0.20. At 15, 30 and 119 Å, the Fermi surface wasn't well resolved, and λ was 0.21. At 15, 30 and 179 Å, the same happened. No larger mesh was tried, by our limits on a calculation's memory and time. The run's numbers follow all the same. They may be far off.", "The DFT code relaxed the crystal again in r²SCAN, where its volume is 0.7% larger, its cell's proportions change by 2% and its space group becomes I4/mmm. Linear response gave its harmonic phonons and their coupling to the electrons, on a mesh that stands for a supercell 15 Å wide. The electrons' smearing of 0.4 eV, with which the phonons were calculated, can hide a weak charge-density wave. For the sums over the Fermi surface, the phonons and their coupling were interpolated onto a much denser mesh.", "By the Boltzmann equation, phonons give a perfect crystal 50.6 μΩ cm at 300 K, as the inverse of its mean conductivity. It is 38.8 in the plane of a and b, and 128 along c.", "Carriers, in r²SCAN: a plasma energy of 1.73 eV, 0.49 states per eV per atom at the Fermi level, and a root mean square speed of 0.20 × 10⁶ m/s. The plasma energy is a root mean square over directions. It is 1.99 in the plane of a and b, and 1.03 along c.", "Scattering: λ = 0.21, and λ_tr = 0.20 with each collision counted by how much it turns the current. Half of λ_tr comes from phonons under 27.8 meV. The lifetime, by Drude's formula, is 32.4 fs.", "In μΩ cm, the resistivity is 1207 λ_tr over the square of the plasma energy in eV, times 0.86 for how fully 300 K excites the phonons, and times 0.74 for the rest: the current favours the states that scatter least, and the bands change within kT of the Fermi level. With only the temperature and the phonons' excitation changed, as in Ziman's formula, it rises by 0.422% per K at 300 K, and falls to 5.64 μΩ cm at 77 K, where that formula errs high. Half of the resistivity at 77 K comes from phonons under 12.6 meV.", "The mean free path, weighted by the current, is 8.95 nm. A square wire 8 nm wide along the best of three directions at right angles would have 58.4 μΩ cm, if its walls scatter every electron diffusely. Wires in other directions may differ: in our two tests on cubic metals, they gave up to 7% more in NiAl, and about twice as much in ReO₃.", "By Drude's formula, the resistivity is scaled from the plasma energy on the Fermi surface's mesh to the converged one. The mean free path isn't scaled, and its change with the mesh isn't given. With an eighth of the points on the mesh for the Fermi surface, the resistivity comes out within 1%, and the wire's differs by under 1%. The density of states on the mesh for the Fermi surface is 11% above the converged one, so λ is probably about as much too high. The figure that is given for the states at the Fermi level is the converged one, and not the mesh's. These numbers are from the run at 15, 30 and 179 Å. The phonons were calculated directly at none of the wavevectors that would double the primitive cell, so an instability there could be missed.", "The remaining notes are on the crystal's structure and ground state.", "The crystal's relaxation moved far from the starting structure.", "The crystal's relaxation began in space group C2/m with 6 atoms in the primitive cell, and ended within 0.03 Å of the higher symmetry of space group Fmmm.", "The crystal's strongest bonds, judged by their lengths, formed layers before its relaxation, and now form a three-dimensional network.", "Another structure of this formula, one from Alexandria in space group C2/m, lies 15 meV per atom below the crystal."]}, "run_times": {"this_property": ["r²SCAN single point (6 atoms, 96 k-points): 4 s on 4 vCPUs (Intel Xeon).", "r²SCAN relaxation, 2 runs (6 atoms): 9 s (800 k-points, 2 steps) and 10 s (448 k-points, 6 steps) on 16 vCPUs (Intel Xeon).", "r²SCAN DFPT electron–phonon coupling with its ground state, Boltzmann resistivity and Eliashberg equations (6 atoms, 200 k-points, 25-point q-mesh, 5,400-point fine k- and q-mesh): 25 min on 16 vCPUs (Intel Xeon).", "r²SCAN DFPT electron–phonon coupling with its ground state, Boltzmann resistivity and Eliashberg equations, 2 runs (6 atoms, 200 k-points, 25-point q-mesh): 12 min (12,800-point fine k- and q-mesh) and 23 min (43,200-point fine k- and q-mesh) on 60 vCPUs (Intel Xeon).", "Together these used 42 vCPU-hours."]}}